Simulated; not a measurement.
{"material": "amorphous Ga₂₅Ag₅Te₇₀", "family": "selector and phase-change alloys", "design": {"base": "Te", "second": "Ga", "second_percent": 25, "third": "Ag", "third_percent": 5, "fourth": null, "fourth_percent": 0}, "nominal_atomic_percent": {"Ag": 5.0, "Ga": 25.0, "Te": 70.0}, "method": "One cell of this glass, which learned potentials quenched from the melt and DFT then relaxed. One cell's values scatter about the glass's. The melts were cooled under a load, which was chosen to bring six trial glasses near their measured densities. So fast a quench leaves more disorder than a real glass has, and the composition may really crystallise or unmix. VASP then calculated the cells in r²SCAN+rVV10 at one k-point, without spin. A cell counts as relaxed if no force is over 0.15 eV/Å. A learned potential proposes how the ions follow a strain or a field, and directions in which it slides are pinned. That can leave one cell's modulus a fifth too high. The moduli are Voigt's averages, an upper bound. Neighbours are counted within 0.4 Å of the sum of their covalent radii but not across four-membered rings, and their means are over the atoms. The mean bond length averages each kind of bond's median. The formation energy is from the elements' crystals and molecules, whose runs had their own cutoff and k-meshes, with no correction. The electrons' responses are plain r²SCAN's. The spectrum is of independent electrons on a finer mesh, with the empty bands raised by HSE06's shift. Tauc's line is fitted where α is 100,000 to 400,000 per cm. The index is at 1550 nm, from that spectrum alone. The index leaves out the defects' absorption, below the Tauc gap or under 0.25 eV in r²SCAN. A nearly gapless cell's index can be a fifth from the others'.", "check_against_measurements": {"summary": "Against measurements on chalcogenide films and glasses, this method's mean error, and its root-mean-square error in a change, were: density 3% low and 4% (32 cases, and 1 with no value); Young's modulus 14% low and 20% (32 cases); index 7% high and 11% (18 cases); dielectric constant κ 4% high and 24% (8 cases, and 2 with no value); Tauc gap 22% low and 29% (27 cases). Over amorphous materials of all sorts, they were 1% high and 2% for 50 bond lengths, and 1% high and 13% for 53 coordination numbers. Between like materials the Tauc gap did no better than predicting no change. There were too few cases to judge dielectric constant κ. No formation energy or thermal conductivity was compared.", "properties": {"density": {"bar": "met", "least_change_taken_as_resolved": "10%"}, "Young's modulus": {"bar": "missed, with an error in a change of 20%, against a bar of 13% and 44% for predicting no change", "least_change_taken_as_resolved": "22%"}, "refractive index": {"bar": "missed, with an error in a change of 11%, against a bar of 3.5% and 22% for predicting no change", "least_change_taken_as_resolved": "13%"}, "mean bond length": {"bar": "missed, with an error in a change of 2.7% among films, against a bar of 2% and 22% for predicting no change", "least_change_taken_as_resolved": "4%"}, "mean coordination number": {"bar": "missed, with an error in a change of 13% (15% among films), against a bar of 10% and 69% for predicting no change", "least_change_taken_as_resolved": "17%"}}, "failed": {"Tauc gap, between like materials": "an error in a change of 29%, against a bar of 9% and 24% for predicting no change"}}, "atoms_in_the_cell": {"Ag": 5, "Ga": 25, "Te": 70}, "density_g_per_cm3": 5.609, "youngs_modulus_gpa": 24.688, "mean_coordination": 3.12, "mean_bond_length_angstrom": 2.728, "formation_energy_ev_per_atom": -0.157, "bulk_modulus_gpa": 19.426, "shear_modulus_gpa": 9.582, "failures": [], "structure_from_the_learned_potential": {"cubic_cell_side_angstrom": 14.664, "positions_angstrom": {"Ag": [[6.616, 2.513, 8.804], [11.441, 7.597, 6.929], [3.97, 14.647, 4.862], [10.292, 11.349, 8.994], [12.742, 2.651, 0.041]], "Ga": [[1.493, 5.871, 6.168], [11.498, 14.546, 7.499], [4.622, 3.775, 4.957], [10.735, 13.477, 11.207], [7.34, 5.873, 9.861], [5.787, 3.06, 12.391], [6.007, 9.81, 0.965], [13.08, 10.592, 11.966], [1.209, 12.801, 3.44], [8.343, 12.477, 2.369], [1.824, 11.932, 11.523], [4.304, 10.762, 9.427], [5.036, 12.889, 1.489], [13.053, 3.373, 6.849], [14.162, 8.835, 4.085], [9.136, 4.395, 6.68], [1.83, 8.349, 9.301], [4.503, 10.998, 4.239], [9.555, 1.981, 1.625], [9.005, 7.726, 0.383], [0.203, 5.331, 14.055], [6.392, 4.486, 1.15], [12.129, 11.954, 5.532], [1.392, 2.035, 5.139], [12.876, 2.158, 10.762]], "Te": [[13.339, 8.256, 10.922], [5.322, 8.128, 13.811], [4.415, 11.523, 11.918], [2.146, 1.391, 7.536], [11.358, 5.005, 7.922], [8.007, 3.62, 10.962], [8.625, 5.214, 14.616], [13.659, 0.729, 12.859], [7.354, 0.076, 10.703], [10.695, 1.039, 9.749], [9.384, 7.063, 11.275], [5.782, 5.607, 3.48], [3.723, 5.062, 7.005], [6.946, 1.969, 1.84], [10.498, 7.302, 4.366], [9.863, 12.681, 6.642], [1.627, 10.973, 9.002], [5.799, 12.256, 7.893], [12.783, 12.342, 10.047], [9.782, 14.485, 3.159], [1.465, 14.389, 10.647], [1.46, 5.231, 11.798], [14.427, 10.808, 2.422], [8.519, 1.864, 6.61], [11.445, 3.522, 2.574], [3.619, 10.621, 1.779], [12.065, 12.571, 2.905], [2.902, 6.548, 2.234], [2.022, 7.936, 4.517], [7.477, 6.254, 7.321], [4.444, 8.163, 8.693], [4.995, 6.451, 10.82], [12.07, 4.694, 11.102], [13.189, 9.691, 6.338], [11.547, 8.553, 0.25], [0.373, 11.237, 13.498], [10.838, 13.788, 13.821], [10.753, 10.634, 13.222], [14.57, 4.205, 4.842], [10.736, 8.672, 9.429], [1.508, 8.021, 11.906], [0.596, 7.52, 0.779], [10.237, 1.913, 13.767], [6.892, 0.914, 13.587], [3.258, 2.204, 3.365], [4.326, 14.395, 10.648], [12.979, 6.908, 2.741], [13.923, 13.559, 6.885], [0.682, 3.189, 0.784], [8.412, 12.187, 10.942], [3.849, 0.034, 0.143], [7.163, 12.068, 0.059], [5.304, 8.885, 5.464], [4.415, 4.42, 14.129], [0.074, 2.869, 8.851], [7.688, 8.568, 2.543], [6.215, 12.997, 3.91], [9.31, 4.842, 4.023], [1.516, 1.944, 12.866], [0.1, 6.914, 8.038], [1.305, 14.189, 1.247], [14.313, 0.159, 4.349], [12.234, 5.308, 13.809], [2.647, 12.324, 5.523], [5.562, 1.744, 6.407], [9.846, 10.477, 2.977], [11.421, 1.707, 5.682], [7.813, 8.949, 12.881], [4.217, 2.619, 10.319], [7.302, 10.212, 6.815]]}}, "structure_relaxed_by_dft": {"cubic_cell_side_angstrom": 14.918, "positions_angstrom": {"Ag": [[6.524, 2.598, 8.864], [11.466, 7.872, 6.991], [4.266, 0.095, 5.218], [10.509, 11.534, 9.01], [13.014, 2.503, 0.143]], "Ga": [[1.592, 5.944, 6.232], [11.726, 14.798, 7.514], [4.787, 4.08, 4.974], [11.001, 13.631, 11.323], [7.292, 6.059, 9.991], [5.98, 3.064, 12.48], [6.131, 9.994, 1.057], [13.247, 10.627, 12.015], [1.301, 13.164, 3.551], [8.523, 12.677, 2.431], [1.805, 12.02, 11.742], [4.284, 10.933, 9.618], [5.203, 13.124, 1.589], [13.26, 3.506, 7.018], [14.357, 8.99, 4.143], [9.415, 4.677, 6.938], [1.826, 8.456, 9.431], [4.644, 11.286, 4.37], [9.768, 1.981, 1.59], [9.1, 7.952, 0.411], [0.162, 5.295, 14.363], [6.516, 4.584, 1.087], [12.306, 12.146, 5.554], [1.375, 2.12, 5.396], [13.181, 2.19, 10.965]], "Te": [[13.351, 8.273, 10.939], [5.449, 8.247, 14.187], [4.393, 11.604, 12.155], [1.911, 1.333, 7.804], [11.678, 5.257, 8.092], [8.088, 3.753, 10.916], [8.689, 5.454, 14.799], [13.956, 0.77, 13.108], [7.513, 0.077, 10.793], [11.041, 0.991, 9.87], [9.247, 7.331, 11.523], [5.816, 5.839, 3.342], [3.797, 5.056, 7.128], [7.146, 2.055, 1.727], [10.622, 7.298, 4.418], [10.057, 12.941, 6.691], [1.598, 11.119, 9.195], [5.81, 12.448, 8.088], [13.02, 12.44, 10.133], [9.993, 14.725, 3.135], [1.566, 14.587, 11.004], [1.407, 5.234, 12.073], [14.754, 11.069, 2.584], [8.808, 2.12, 7.362], [11.582, 3.681, 2.36], [3.767, 10.88, 1.889], [12.336, 12.798, 2.944], [2.889, 6.779, 2.168], [2.009, 8.024, 4.545], [7.582, 6.414, 7.451], [4.457, 8.319, 8.876], [4.964, 6.57, 10.996], [12.206, 4.626, 11.392], [13.32, 9.853, 6.396], [11.678, 8.785, 0.274], [0.236, 11.266, 13.628], [11.054, 13.865, 13.975], [10.924, 10.743, 13.316], [14.814, 4.276, 4.991], [10.706, 8.828, 9.571], [1.26, 8.024, 11.988], [0.491, 7.586, 0.774], [10.488, 1.761, 13.951], [7.283, 0.97, 13.605], [3.367, 2.235, 3.739], [4.417, 14.524, 10.958], [13.147, 7.101, 2.717], [14.141, 13.752, 6.919], [0.717, 3.171, 0.857], [8.624, 12.459, 10.989], [4.004, 0.233, 0.6], [7.296, 12.27, 0.113], [5.314, 9.131, 5.621], [4.602, 4.371, 14.255], [0.071, 3.046, 9.05], [7.857, 8.803, 2.635], [6.414, 13.242, 4.009], [9.452, 4.822, 4.255], [1.604, 1.822, 13.246], [0.148, 7.097, 8.007], [1.554, 14.006, 1.081], [14.568, 0.202, 4.489], [12.405, 5.148, 14.101], [2.807, 12.713, 5.622], [6.264, 2.016, 6.087], [10.049, 10.678, 3.017], [11.637, 1.837, 5.792], [7.842, 9.24, 13.162], [4.328, 2.492, 10.469], [7.307, 10.344, 7.116]]}}, "run_times": ["melt and quench on the learned potential PET-MAD-S 1.6 (with VASP's single points, to correct its pressure), 6 runs (100 atoms): 4,055 to 6,390 s each on 4 vCPUs (AMD EPYC).", "r²SCAN+rVV10 relaxation in VASP, 6 runs (100 atoms): 796 to 1,926 s each on 16 vCPUs (AMD EPYC, Intel Xeon).", "a step, with no result, 4 runs: 144 to 19,903 s each on 16 vCPUs (AMD EPYC).", "r²SCAN+rVV10 elastic constants in VASP, 6 runs (100 atoms): 1,000 to 1,847 s each on 16 vCPUs (AMD EPYC, Intel Xeon).", "HSE06 levels in VASP, 4 runs (100 atoms): 252 to 369 s each on 16 vCPUs (AMD EPYC, Intel Xeon).", "r²SCAN optical spectrum in VASP, 4 runs (100 atoms): 491 to 1,449 s each on 16 vCPUs (AMD EPYC, Intel Xeon)."]}